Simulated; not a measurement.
{"formula": "NbCuGa", "space_group": "Amm2", "property": "plasma frequency and Fermi velocity", "method": {"name": "r²SCAN", "program": "The DFT code and BoltzTraP2 26.3.1", "known_error": "In our tests on 28 metals, its plasma frequencies missed the measured ones by 13% in the median and were mostly too high, most of all in the magnets Fe and FeSn, at 1.7 and 2.6 times the measured."}, "notes": ["BoltzTraP2 interpolated the bands from 221 irreducible k-points. The sums over the Fermi surface are at 300 K, without spin–orbit coupling. The plasma frequency is Drude's, unscreened. All electrons are taken to have one mean free path λ, which isn't calculated. Correlations that make electrons heavier are left out."], "values": {"plasma_frequency_eV": 2.73, "rms_fermi_velocity_1e5_m_per_s": 3.42, "resistivity_times_mean_free_path_1e-16_ohm_m2": 24.1, "lowest_plasma_frequency_eV": 2.71, "highest_plasma_frequency_eV": 2.74, "resistivity_times_mean_free_path_along_best_axis_1e-16_ohm_m2": 23.4, "resistivity_times_mean_free_path_along_worst_axis_1e-16_ohm_m2": 25.4}, "structure": {"cell": {"a": 7.887, "b": 5.018, "c": 8.709}, "sites": [["Nb", "4c", 0.1814, 0, 0], ["Nb", "4c", 0.3142, 0, 0.331], ["Cu", "4c", 0.2486, 0, 0.6675], ["Cu", "4d", 0, 0.2445, 0.2523], ["Ga", "2a", 0, 0, 0.4958], ["Ga", "2b", 0.5, 0, 0.8363], ["Ga", "4e", 0.5, 0.2448, 0.08]], "relaxed_in": "r²SCAN", "starting_structure": "a calculated one from the Materials Project"}, "ground_state": {"method": "r²SCAN", "program": "dft", "energy_above_hull_meV_per_atom": 51, "magnetic_order": "none"}, "notes_on_the_results": {"notes": ["The plasma frequency is 2.74 eV along c, 2.74 along b and 2.71 along a, with a root mean square of 2.73. On their own k-mesh, these sums have 0.35 states per eV and atom at the Fermi level.", "The resistivity times λ is 23.4 × 10⁻¹⁶ Ω m² along c, 23.5 along b and 25.4 along a, with a harmonic mean of 24.1.", "The remaining notes are on the crystal's structure and ground state.", "The crystal lies 51 meV per atom above another structure of this formula, one from our own calculations in space group Cmcm."]}, "run_times": {"this_property": ["r²SCAN single point with band energies, 3 runs (12 atoms, 288 k-points): from 15 s (bands at 90 k-points) to 32 s (bands at 320 k-points) on 16 vCPUs (AMD EPYC), summing to 70 s.", "BoltzTraP2, band interpolation and Boltzmann transport, 2 runs (12 atoms, 7 bands): 3 s (90 irreducible k-points) and 3 s (221 irreducible k-points) on 4 vCPUs (AMD EPYC).", "Together these used 19 vCPU-minutes."]}}